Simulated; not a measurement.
{"formula": "Mg2WMoO6", "space_group": "P1", "property": "Bader charges", "method": {"name": "r²SCAN+U (U = 3 eV on W and 2.7 eV on Mo), with Bader's analysis of the density", "program": "our DFT code", "known_error": "In our tests on over 100 crystals, our DFT code's and VASP's mean charges of an element differed by 0.01 e in the median, and by about 0.3 e at most, in perchlorates, where our DFT code's match a calculation with all the electrons."}, "notes": ["Sites are numbered by element in the order of the structure's list, and are given only where an element's atoms differ by 0.05 e or more.", "A Bader charge is not an oxidation state: in a salt it's usually smaller, and in an alloy it also counts how the atoms share the space.", "Our own script averages the atoms' charges, and gives any maximum of the density on a bond between two like atoms of a non-metal or metalloid to those atoms.", "The values leave out spin–orbit coupling.", "The remaining notes are on the crystal's structure and ground state.", "The gap in r²SCAN+U may be too narrow, but a U on Mo or W can also open a gap in a crystal that is really a metal.", "The magnetic orders were compared without spin–orbit coupling, which is strong on W, and can change which is lowest.", "r²SCAN+U can choose the wrong magnetic order, or give one to a crystal that really has none.", "With a U, an order of the d orbitals can distort a crystal far more than it really does."], "caution": "The crystal's structure or ground state is in some doubt; see the notes after the results.", "values": {"mean_charges_e": {"Mg": 1.76, "W": 2.87, "Mo": 1.98, "O": -1.39}, "charges_of_unlike_sites_e": {"O1": -1.4, "O2": -1.4, "O3": -1.41, "O4": -1.35, "O5": -1.41, "O6": -1.4}, "mean_basin_volumes_Å3": {"Mg": 4.7, "W": 9.7, "Mo": 12.4, "O": 13.1}}, "structure": {"cell": {"a": 5.17, "b": 5.216, "c": 5.543, "alpha": 62.27, "beta": 63.04, "gamma": 60.61}, "sites": [["Mg", "1a", 0, 0, 0], ["Mg", "1a", 0.4969, 0.5103, 0.5023], ["W", "1a", 0.2894, 0.3057, 0.1165], ["Mo", "1a", 0.7893, 0.8025, 0.6197], ["O", "1a", 0.0829, 0.3977, 0.8455], ["O", "1a", 0.1894, 0.9181, 0.3247], ["O", "1a", 0.3827, 0.69, 0.8361], ["O", "1a", 0.5445, 0.2054, 0.3306], ["O", "1a", 0.6737, 0.104, 0.8343], ["O", "1a", 0.9032, 0.5827, 0.3191]], "relaxed_in": "r²SCAN+U (U = 3 eV on W and 2.7 eV on Mo)", "starting_structure": "a calculated one from the Materials Project"}, "ground_state": {"method": "r²SCAN+U", "program": "our DFT code", "energy_above_hull_meV_per_atom": 59, "magnetic_order": "antiferromagnetic"}, "notes_on_the_results": {"notes": ["The remaining notes are on the crystal's structure and ground state.", "The crystal's relaxation began in space group R3 with 10 atoms in the primitive cell, and didn't keep that symmetry.", "An estimate puts this formula's other structure higher. It rests on a stored DFT result in our DFT code's r²SCAN+U+rVV10, shifted by a fit to the scale of our DFT code's r²SCAN+U. Only the shift depends on a structure that a learned potential relaxed.", "The lowest calculated mixture of competing phases rests on the fitted energy of W, with which that metal's compounds are usually off by 0.1 eV for each of its atoms, and seldom by over 0.3. Alloys and other metal-rich compounds of W are left out in r²SCAN+U, and one of them might lower the mixture."]}, "run_times": {"this_property": ["Our DFT code, r²SCAN+U single point with Bader charges (20 atoms, 196 k-points, spin-polarised): 96 s on 16 vCPUs (AMD EPYC)."]}}